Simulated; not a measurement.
{"formula": "EuPaIr2", "space_group": "Pmmn", "property": "plasma frequency and Fermi velocity", "method": {"name": "r²SCAN", "program": "The DFT code and BoltzTraP2 26.3.1", "known_error": "In our tests on 28 metals, its plasma frequencies missed the measured ones by 13% in the median and were mostly too high, most of all in the magnets Fe and FeSn, at 1.7 and 2.6 times the measured."}, "notes": ["BoltzTraP2 interpolated the bands from 1760 irreducible k-points. The sums over the Fermi surface are at 300 K, without spin–orbit coupling. The plasma frequency is Drude's, unscreened. All electrons are taken to have one mean free path λ, which isn't calculated. Correlations that make electrons heavier are left out.", "In reality an actinide's 5f bands are much changed by spin–orbit coupling and by correlation, which are left out, so these figures are only a rough guide wherever those bands reach the Fermi level.", "These are the figures of the magnetic order that is given, and can change much with that order.", "The remaining notes are on the crystal's structure and ground state.", "Few compounds of Pa have been made, so a missing competing phase is likelier than usual.", "r²SCAN puts Eu's filled 4f levels too high, which narrows the gap of a compound of divalent Eu or closes it, and its volume can be 5% too small. It also binds trivalent Eu too weakly, by about 0.6 eV for each Eu atom beyond its usual error, in our test against measurement.", "DFT can miss strong correlation in the 5f bands of protactinium, so the real states at the Fermi level may be quite different.", "r²SCAN can choose the wrong magnetic order in a metal."], "caution": "The crystal's structure or ground state is in some doubt; see the notes after the results.", "values": {"plasma_frequency_eV": 2.87, "rms_fermi_velocity_1e5_m_per_s": 2.94, "resistivity_times_mean_free_path_1e-16_ohm_m2": 19.7, "lowest_plasma_frequency_eV": 1.65, "highest_plasma_frequency_eV": 4.03, "resistivity_times_mean_free_path_along_best_axis_1e-16_ohm_m2": 11.3, "resistivity_times_mean_free_path_along_worst_axis_1e-16_ohm_m2": 46.7}, "structure": {"origin_choice": 2, "cell": {"a": 4.3, "b": 5.674, "c": 7.732}, "sites": [["Eu", "2a", 0.25, 0.25, 0.0763], ["Pa", "2b", 0.25, 0.75, 0.4179], ["Ir", "4e", 0.25, 0.0002, 0.7199]], "relaxed_in": "r²SCAN", "starting_structure": "a guess, made by putting other elements into another crystal's structure, and relaxing or resizing it with learned potentials"}, "ground_state": {"method": "r²SCAN", "program": "dft", "energy_above_hull_meV_per_atom": 0, "magnetic_order": "antiferromagnetic", "kind_of_order_is_decided_in_this_method": false}, "notes_on_the_results": {"notes": ["The plasma frequency is 4.03 eV along b, 2.39 along a and 1.65 along c, with a root mean square of 2.87. On their own k-mesh, these sums have 0.86 states per eV and atom at the Fermi level.", "The resistivity times λ is 11.3 × 10⁻¹⁶ Ω m² along b, 23.5 along a and 46.7 along c, with a harmonic mean of 19.7.", "The remaining notes are on the crystal's structure and ground state.", "The magnetic order is undecided, since the lowest states are too close to rank with confidence.", "Spin–orbit coupling takes the ground state's density of states at the Fermi level from 0.87 to 1.06 per eV per atom. So large a change may come from a sharp peak, and is then unreliable."]}, "run_times": {"this_property": ["r²SCAN single point with band energies, 20 runs (16 atoms, 252 k-points, spin-polarised): from 55 s (bands at 52 k-points) to 5.3 min (bands at 160 k-points) on 16 vCPUs (Intel Xeon), summing to 38 min.", "BoltzTraP2, band interpolation and Boltzmann transport, 5 runs (16 atoms, 44 bands): from 8 s (52 irreducible k-points) to 41 s (1,760 irreducible k-points) on 4 vCPUs (AMD EPYC), summing to 83 s.", "Together these used 10 vCPU-hours."]}}